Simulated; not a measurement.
{"formula": "RbK4AuP2", "space_group": "P6_3/mmc", "property": "band gap", "method": {"name": "HSE06, without phonons or spin–orbit coupling, but for the values that name the coupling", "program": "dft", "known_error": "In our tests on 150 semiconductors to which it gave 1 to 4 eV, HSE06 missed the measured gap by 0.3 eV on average, and was up to about 1 eV too narrow in ionic ones."}, "notes": ["The change that spin–orbit coupling makes to the gap is from HSE06 made self-consistent with it."], "structure": {"cell": {"a": 5.661, "c": 18.643}, "sites": [["Rb", "2c", "1/3", "2/3", 0.25], ["K", "4e", 0, 0, 0.1443], ["K", "4f", "1/3", "2/3", 0.0485], ["Au", "2d", "1/3", "2/3", 0.75], ["P", "4f", "1/3", "2/3", 0.6217]], "relaxed_in": "r²SCAN+rVV10", "starting_structure": "a calculated one, made by putting other elements into a structure from the Materials Project or the Crystallography Open Database and relaxing it with the learned potential PET-OMat"}, "values": {"band_gap_eV": 1.21, "gap_type": "indirect", "valence_top_at": "M", "conduction_bottom_at": "Γ", "least_direct_gap_eV": 1.26, "least_direct_gap_at": "Γ", "band_gap_with_spin_orbit_eV": 1.21, "gap_type_with_spin_orbit": "direct, or nearly so", "least_direct_gap_with_spin_orbit_eV": 1.21}, "ground_state": {"method": "r²SCAN+rVV10", "program": "dft", "energy_above_hull_meV_per_atom": 0, "band_gap_eV": 0.83, "band_gap_with_spin_orbit_eV": 0.83, "magnetic_order": "none"}, "run_times": {"this_property": ["HSE06 single point with band energies (16 atoms, 50 k-points, bands at 4 k-points): 33 s on 32 vCPUs (Intel Xeon).", "HSE06 single point with band energies (16 atoms, 9 k-points, bands at 1 k-point): 19 s on 16 vCPUs (Intel Xeon).", "HSE06+SOC single point with band energies (16 atoms, 9 k-points, bands at 1 k-point): 63 s on 32 vCPUs (Intel Xeon).", "Together these used 56 vCPU-minutes."]}}